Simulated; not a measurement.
{"formula": "C8H2Br4S2", "space_group": "C2/c", "property": "band gap", "method": {"name": "HSE06, without phonons or spin–orbit coupling, but for the values that name the coupling", "program": "dft", "known_error": ""}, "notes": ["HSE06's band edges were sought on its k-mesh, at points where the ground state's bands lie at or near their edges, and where its own levels pointed to a narrower gap. So a place that symmetry doesn't fix is usually taken from those bands, and is only rough.", "Coordinates of k are in the reciprocal axes of the conventional cell."], "values": {"band_gap_eV": 3.29, "gap_type": "indirect", "valence_top_at": "near k = (0.42, 0, −0.27)", "conduction_bottom_at": "near k = (0, 0.46, 0)", "least_direct_gap_eV": 3.44, "least_direct_gap_at": "zone-boundary point k = (1, 0, 0)", "band_gap_with_spin_orbit_eV": 3.29}, "structure": {"cell": {"a": 16.839, "b": 3.904, "c": 18.753, "beta": 116.13}, "sites": [["C", "8f", 0.0298, 0.0882, 0.2918], ["C", "8f", 0.096, 0.1581, 0.4384], ["C", "8f", 0.1171, 0.0127, 0.8312], ["C", "8f", 0.1555, 0.0242, 0.4146], ["H", "8f", 0.2229, 0.0443, 0.9538], ["S", "8f", 0.0048, 0.2406, 0.1393], ["Br", "8f", 0.1156, 0.2465, 0.5426], ["Br", "8f", 0.1836, 0.2001, 0.7818]], "relaxed_in": "r²SCAN+rVV10", "starting_structure": "a measured one from the Crystallography Open Database"}, "ground_state": {"method": "r²SCAN+rVV10", "program": "dft", "energy_above_hull_meV_per_atom": 274, "band_gap_eV": 2.63, "magnetic_order": "none"}, "notes_on_the_results": {"notes": ["Spin–orbit coupling doesn't change the gap in r²SCAN on this structure, and so is taken not to change HSE06's."]}, "run_times": {"this_property": ["HSE06 single point with band energies (32 atoms, 24 k-points, bands at 5 k-points): 25 s on 32 vCPUs (AMD EPYC).", "r²SCAN single point (32 atoms, 24 k-points): 12 s on 4 vCPUs (AMD EPYC).", "r²SCAN single point (32 atoms, 80 k-points): 14 s on 16 vCPUs (AMD EPYC).", "r²SCAN single point with band energies, 3 runs (32 atoms, 24 k-points): from 8 s (bands at 15 k-points) to 13 s (bands at 63 k-points) on 16 vCPUs (AMD EPYC), summing to 31 s.", "r²SCAN+SOC single point with band energies (32 atoms, 24 k-points, with a search for the band edges over many further k-points): 16 s on 16 vCPUs (AMD EPYC).", "Together these used 30 vCPU-minutes.", "Of these, the runs added for a study of the band edges with spin–orbit coupling (methods run: r²SCAN, r²SCAN+SOC) used 17 vCPU-minutes.", "A calculation may also rest on runs that weren't added for it."]}}